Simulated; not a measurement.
{"material": "amorphous Ge₄₂Te₅₈", "nominal_atomic_percent": {"Ge": 42.0, "Te": 58.0}, "how_its_cells_were_made": "A learned potential (a NEP) cooled 6 melts of about 100 atoms (starting temperature 1200 K) at 0.7 to 6.3 K/ps, under 0.3 GPa, and another, PET-MAD, annealed them. VASP, in r²SCAN+rVV10 without spin, then relaxed each glass's atoms and volume at 0 K. The melts were cooled under a load, which was chosen to bring six trial glasses near their measured densities. So fast a quench leaves more disorder than a real glass has, and the composition may really crystallise or unmix.", "cell": "Number 6 of 6. One cell's values scatter about the glass's.", "atoms_in_the_cell": {"Ge": 42, "Te": 58}, "structure": {"method": "A learned potential's quench, last relaxed in r²SCAN+rVV10 by our DFT code.", "cubic_cell_side_angstrom": 14.621, "positions_angstrom": {"Ge": [[6.75, 6.98, 5.44], [1.39, 7.19, 13.51], [11.34, 1.21, 5.85], [10.13, 4.14, 14.54], [2.32, 3.29, 4.76], [13.07, 9.25, 5.99], [9.95, 12.48, 14.19], [0.51, 6.71, 3.18], [14.59, 11.98, 6.63], [11.29, 0.08, 11.75], [8.79, 3.31, 7.63], [12.22, 4.6, 12.66], [13.99, 1.12, 4.62], [2.37, 10.92, 14.27], [6.04, 4.86, 13.67], [9.04, 9.83, 4.93], [3.3, 6.92, 0.79], [5.89, 5.27, 9.68], [0.07, 11.63, 3.32], [0.86, 13.43, 1.82], [6.33, 13.59, 13.25], [9.22, 1.43, 14.24], [1.04, 3.85, 11.46], [5.95, 11.22, 11.07], [4.34, 1.68, 7.4], [1.18, 8.87, 8.38], [13.47, 9.91, 1.69], [7.13, 7.5, 1.63], [4.54, 12.17, 0.09], [1.03, 5.66, 7.15], [4.45, 2.14, 11.69], [9.47, 10.79, 10.97], [9.71, 3.97, 3.85], [8.2, 8.97, 8.43], [8.13, 7.55, 12.23], [7.86, 0.81, 5.25], [12.91, 1.72, 10.52], [2.86, 1.52, 0.73], [4.3, 9.62, 3.53], [0.69, 14.01, 8.01], [2.31, 1.1, 8.87], [12.78, 11.75, 8.74]], "Te": [[0.5, 3.04, 9.02], [4.76, 6.87, 3.18], [5.21, 13.57, 7.58], [3.54, 4.54, 6.67], [14.51, 4.43, 4.66], [1.55, 8.08, 5.88], [12.77, 0.19, 8.25], [9.2, 0.36, 7.43], [7.86, 11.9, 9.23], [11.75, 3.99, 1.98], [9.43, 12.07, 3.66], [14.52, 6.22, 11.42], [14.05, 2.54, 13.08], [14.02, 6.35, 0.56], [0.34, 12.56, 14.06], [9.84, 7.13, 14.36], [3.96, 3.19, 2.64], [5.99, 2.38, 9.5], [6.09, 13.5, 4.99], [10.61, 10.34, 6.95], [0.53, 12.32, 10.18], [12.64, 8.08, 3.56], [2.45, 6.85, 9.49], [9.14, 7.25, 4.09], [7.85, 4.9, 11.61], [13.43, 9.01, 9.51], [7.65, 4.68, 1.24], [2.0, 9.26, 1.74], [6.52, 9.7, 5.8], [2.67, 0.31, 11.38], [7.88, 6.07, 7.9], [1.66, 4.69, 1.3], [3.45, 4.45, 12.38], [10.06, 8.26, 10.4], [6.01, 8.53, 10.24], [7.01, 3.27, 5.53], [5.55, 1.52, 13.99], [11.14, 3.91, 6.24], [13.0, 13.15, 4.73], [1.96, 9.42, 12.2], [2.68, 10.95, 8.82], [11.78, 12.02, 11.51], [7.91, 13.85, 0.83], [9.68, 1.2, 3.38], [1.98, 0.76, 5.34], [3.5, 13.75, 2.02], [14.57, 1.22, 1.98], [10.63, 10.67, 1.51], [11.7, 0.21, 14.34], [11.79, 8.97, 13.69], [12.66, 7.09, 7.64], [6.02, 10.64, 1.66], [4.39, 8.31, 7.89], [8.72, 0.57, 11.69], [7.9, 10.62, 13.05], [2.09, 11.64, 5.04], [5.5, 7.54, 13.85], [11.27, 3.75, 10.27]]}}, "density": {"method": "The volume that VASP's r²SCAN+rVV10 gave after the learned potential's quench.", "known_error": "It was about 4% under the measured density in 32 chalcogenide glasses and films.", "g_per_cm3": 5.55}, "thermal_conductivity": {"method": "Calculated by the harmonic theory of Allen and Feldman, in r²SCAN+rVV10 without spin, by our plane-wave PAW DFT code. That relaxed the cell's atoms again at its volume, to 0.003 eV/Å, and found its force constants by perturbation theory, at 300 eV and Γ. They were interpolated to 4×4×4 wavevectors. The long-ranged forces of the Born charges are left out in this cell, where the filled and empty levels at that k-point, which may be a defect's, lie within 0.5 eV, and the levels there are smeared by 0.05 eV. A mode's diffusivity sums its couplings to the others by the heat flux, and we gave that sum's delta function a Gaussian's standard deviation of 0.31 meV, which is four spacings of the lower half of the modes. The modes have Bose–Einstein statistics, and the structure is frozen at every temperature. Anharmonicity, the long free paths of sound waves, any electrons' heat and a film's interfaces are left out.", "known_error": "It usually reads low, and it failed its check on changes. For about 35 chalcogenide glasses and films at room temperature, it gave a median of about 0.75 of the measured value, and 0.6 to 1.15 for eight in ten. Most bulk selenides read about 0.7, as did Ge₂Sb₂Te₅, the best-measured film, while one laboratory's films and two Te-rich glasses mostly read high. It followed the changes among bulk Ge–Ga–Se glasses, but among like tellurides it did worse than assuming none. Other temperatures are unchecked, and many such glasses soften or crystallise below 600 K.", "at_300_k_w_per_m_k": 0.161, "along_x_y_and_z_at_300_k_w_per_m_k": [0.153, 0.172, 0.158], "by_temperature_w_per_m_k": {"100 K": 0.15, "150 K": 0.157, "200 K": 0.159, "250 K": 0.161, "300 K": 0.161, "400 K": 0.162, "500 K": 0.162, "600 K": 0.162}}, "notes_on_the_results": {"remarks": ["3 of the 6 melts showed Bragg peaks at first, and ended amorphous only when cooled again, faster."]}, "run_times": ["r²SCAN+rVV10 relaxation, perturbation theory and Allen–Feldman sums in our DFT code (100 atoms): 1,027 s on 16 vCPUs (AMD EPYC)."]}